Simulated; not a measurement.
{"formula": "Sr2CaSn6", "space_group": "C2/m", "property": "electric field gradients and quadrupole couplings", "method": {"name": "r²SCAN", "program": "dft", "known_error": "In our tests on 74 crystals, 83 quadrupole couplings of various elements lay typically 10% from the measured ones, and within 25% four times in five, though small ones can be far off."}, "notes": ["The gradients are for atoms at rest. Vzz is the tensor's principal value of largest size. A coupling is the size of eQVzz/h, for the isotope's tabulated quadrupole moment Q (Stone, IAEA, INDC(NDS)-0833, 2021). A site's number counts its element's sites in the structure's order.", "Spin–orbit coupling is left out, which can move the gradients at and beside Sn. In our tests it moved some heavy elements' by next to nothing, and Bi's in Bi₂Se₃ by over half."], "caution": "Some of these results are doubtful; see the notes after them.", "values": {"sites": {"Sr": {"Vzz_1e21_V_per_m2": -1.82, "asymmetry": 0.7, "isotope": "87Sr", "quadrupole_coupling_size_MHz": 13.4, "highest_NQR_line_MHz": 2.15}, "Ca": {"Vzz_1e21_V_per_m2": 0.69, "asymmetry": 0.83, "Vzz_axis": "along b", "isotope": "43Ca", "quadrupole_coupling_size_MHz": 0.68, "highest_NQR_line_MHz": 0.135}, "Sn1": {"Vzz_1e21_V_per_m2": -7.21, "asymmetry": 0.64}, "Sn2": {"Vzz_1e21_V_per_m2": -14.9, "asymmetry": 0.62}}}, "structure": {"cell": {"a": 12.6, "b": 6.861, "c": 6.512, "beta": 96.62}, "sites": [["Sr", "4i", 0.3419, 0, 0.1648], ["Ca", "2a", 0, 0, 0], ["Sn", "4i", 0.1745, 0, 0.6811], ["Sn", "8j", 0.1095, 0.2877, 0.3415]], "relaxed_in": "r²SCAN", "starting_structure": "a calculated one from the Alexandria database"}, "ground_state": {"method": "r²SCAN", "program": "dft", "energy_above_hull_meV_per_atom": 123, "magnetic_order": "none"}, "notes_on_the_results": {"notes": ["At Sr, Sn1 and Sn2, a coarser mesh of k-points may change the gradient by up to a quarter, or by 0.04 × 10²¹ V/m² where it is small.", "Where the asymmetry is near 1, Vzz's sign and axis say little."]}, "run_times": {"this_property": ["r²SCAN single point with electric field gradients, 2 runs (9 atoms): 25 s (720 k-points) and 40 s (1,440 k-points) on 16 vCPUs (Intel Xeon)."]}}